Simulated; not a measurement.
{"formula": "C6H12N2O6P2Zn2", "space_group": "P2_1/c", "property": "electric field gradients and quadrupole couplings", "method": {"name": "r²SCAN+rVV10", "program": "dft", "known_error": "In our tests on 74 crystals, 83 quadrupole couplings of various elements lay typically 10% from the measured ones, and within 25% four times in five, though small ones can be far off."}, "notes": ["The gradients are for atoms at rest. Vzz is the tensor's principal value of largest size. A coupling is the size of eQVzz/h, for the isotope's tabulated quadrupole moment Q (Stone, IAEA, INDC(NDS)-0833, 2021). A site's number counts its element's sites in the structure's order.", "Our tests had no ²H, and no ¹⁴N in a molecule. Where water or a CH₃, NH₃ or NH₄ group turns, a measured coupling is an average, and can be far smaller.", "The remaining notes are on the crystal's structure and ground state.", "The gap in r²SCAN+rVV10 is typically 20 to 30% too narrow, by our tests."], "structure": {"cell": {"a": 6.105, "b": 10.588, "c": 9.44, "beta": 118.27}, "sites": [["N", "4e", 0.0878, 0.1246, 0.0669], ["H", "4e", 0.0075, 0.2098, 0.6536], ["H", "4e", 0.0737, 0.6079, 0.6847], ["H", "4e", 0.099, 0.7082, 0.0567], ["H", "4e", 0.1254, 0.5946, 0.3152], ["H", "4e", 0.2552, 0.1217, 0.9162], ["H", "4e", 0.298, 0.5942, 0.5286], ["Zn", "4e", 0.4321, 0.1055, 0.2741], ["C", "4e", 0.0544, 0.2361, 0.5595], ["C", "4e", 0.0975, 0.0782, 0.9218], ["C", "4e", 0.1239, 0.5636, 0.4248], ["P", "4e", 0.3407, 0.1556, 0.5955], ["O", "4e", 0.3328, 0.1387, 0.4339], ["O", "4e", 0.3415, 0.0304, 0.6771], ["O", "4e", 0.4499, 0.7443, 0.792]], "relaxed_in": "r²SCAN+rVV10", "starting_structure": "a measured one from the Crystallography Open Database"}, "values": {"sites": {"N": {"Vzz_1e21_V_per_m2": -7.44, "asymmetry": 0.13, "Vzz_axis": "at 70° to its shortest bond (to C)", "isotope": "14N", "quadrupole_coupling_size_MHz": 3.68, "highest_NQR_line_MHz": 2.87}, "H1": {"Vzz_1e21_V_per_m2": 2.75, "asymmetry": 0.07, "isotope": "2H", "quadrupole_coupling_size_MHz": 0.19, "highest_NQR_line_MHz": 0.146}, "H2": {"Vzz_1e21_V_per_m2": 2.54, "asymmetry": 0.03, "isotope": "2H", "quadrupole_coupling_size_MHz": 0.176, "highest_NQR_line_MHz": 0.133}, "H3": {"Vzz_1e21_V_per_m2": 2.66, "asymmetry": 0.06, "isotope": "2H", "quadrupole_coupling_size_MHz": 0.184, "highest_NQR_line_MHz": 0.14}, "H4": {"Vzz_1e21_V_per_m2": 2.69, "asymmetry": 0.06, "isotope": "2H", "quadrupole_coupling_size_MHz": 0.186, "highest_NQR_line_MHz": 0.142}, "H5": {"Vzz_1e21_V_per_m2": 2.67, "asymmetry": 0.05, "isotope": "2H", "quadrupole_coupling_size_MHz": 0.185, "highest_NQR_line_MHz": 0.141}, "H6": {"Vzz_1e21_V_per_m2": 2.55, "asymmetry": 0.06, "isotope": "2H", "quadrupole_coupling_size_MHz": 0.176, "highest_NQR_line_MHz": 0.135}, "Zn": {"Vzz_1e21_V_per_m2": 5.07, "asymmetry": 0.69, "isotope": "67Zn", "quadrupole_coupling_size_MHz": 15.0, "highest_NQR_line_MHz": 4.17}, "C1": {"Vzz_1e21_V_per_m2": 3.11, "asymmetry": 0.06}, "C2": {"Vzz_1e21_V_per_m2": 2.82, "asymmetry": 0.25}, "C3": {"Vzz_1e21_V_per_m2": 2.91, "asymmetry": 0.38}, "P": {"Vzz_1e21_V_per_m2": -0.85, "asymmetry": 0.49}, "O1": {"Vzz_1e21_V_per_m2": 10.4, "asymmetry": 0.12, "isotope": "17O", "quadrupole_coupling_size_MHz": 6.45, "highest_NQR_line_MHz": 1.93}, "O2": {"Vzz_1e21_V_per_m2": 9.1, "asymmetry": 0.57, "isotope": "17O", "quadrupole_coupling_size_MHz": 5.63, "highest_NQR_line_MHz": 1.6}, "O3": {"Vzz_1e21_V_per_m2": 7.98, "asymmetry": 0.63, "isotope": "17O", "quadrupole_coupling_size_MHz": 4.94, "highest_NQR_line_MHz": 1.39}}}, "ground_state": {"method": "r²SCAN+rVV10", "program": "dft", "energy_above_hull_meV_per_atom": 124, "magnetic_order": "none"}, "notes_on_the_results": {"notes": ["Among the atoms of N, Vzz lies along 2 different directions.", "By Löwdin's projections, N's p orbital along the axis of Vzz holds 1.62 electrons, and the two across it 1.17 each on average. These counts move charge from anions to cations, so they compare only between sites with like neighbours, and to about 0.03 electron. In our tests such counts followed large changes of a gradient, but not always those of about 10%."]}, "run_times": {"this_property": ["r²SCAN+rVV10 single point with electric field gradients (60 atoms, 72 k-points): 27 s on 16 vCPUs (AMD EPYC).", "r²SCAN+rVV10 single point (60 atoms, 72 k-points): 38 s on 16 vCPUs (AMD EPYC).", "Together these used 17 vCPU-minutes."]}}